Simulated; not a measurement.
{"step": "CH2CNCH* + O* → CHCNCH* + OH*", "face": "Ir(111)", "about": "Part of a network of reactions for the thermal atomic layer deposition of Ir on itself. The slab was cut from the crystal at rev-vdW-DF2's lattice (a = 3.859 Å), and is 11.1 Å thick, with its lowest 67% of atoms held. In rev-vdW-DF2's tests of this slab with Cl, CO and an adatom, a finer k-mesh than the energies' moved an energy of adsorption by up to 0.02 eV (1.0%), a wider cell (where the site was the same) by 0.05 eV (2.3%), and more held layers by 0.06 eV (2.9%), where the percentages are of those energies' mean size.", "method": "Plane-wave PAW DFT in our DFT code. rev-vdW-DF2 made the structures and vibrations, from starts that learned potentials proposed, and r²SCAN+rVV10, optB88-vdW and RPBE are single points on those structures. optB88-vdW is close kin to rev-vdW-DF2, so their agreement shows little, and RPBE has no dispersion, so it binds large fragments too weakly. A star marks what is adsorbed. Each fragment is alone in its cell on a clean face, where a film that grows is crowded and rough. Energies are electronic, with no zero-point energy unless they say so. The slab is Ir96, with its lowest 64 atoms held, in a cell of 1.03 nm² by 27.5 Å, with a dipole correction. Its k-mesh is 2×2 shifted for structures and 3×3 shifted for energies, which are extrapolated from a Gaussian smearing of 0.2 eV. Each energy had a search for lower electronic states. rev-vdW-DF2's also tested for a magnet, and the other methods have spin only where it found one. Wavenumbers are with the slab held still, so by the reduced mass the stretch of a bond to one of its atoms is too low, by up to about half where that atom is much the lighter. Reactants and products are each at their lowest found, and apart, from runs that aren't among those timed here. Atoms count as bonded within 1.22 times the sum of their covalent radii plus 0.1 Å, and hollows of different stacking aren't told apart.", "search": "The learned potential PET-MAD began 18 scans and 40 guesses with the bonds half made, and refined the lowest, which it also tried at 24 other places. Another learned potential climbed from 32 copies of the lowest tops. DFT tried 4 of the lowest paths, and a lower one may exist. Moves between sites and conformers are taken to be faster than the step. One calculator jumped between all these structures, which is the likely cause of any warning on its trajectory's energy.", "known_errors": ["Against 15 barriers of small molecules on Ru, Rh, Ir and NiAl, derived from measurements (three are those of functionals that match molecular beams, one of them RPBE), the mean absolute error was 0.41 eV (46% of the mean size) in rev-vdW-DF2, 0.50 (55%) in r²SCAN+rVV10, 0.35 (39%) in optB88-vdW and 0.16 (18%) in RPBE. On average rev-vdW-DF2 put the 7 from the gas 0.56 eV (77%) too low, the 5 splittings on the surface 0.29 eV (31%) too low and the 3 recombinations 0.28 eV (22%) too high. In rev-vdW-DF2, 29 differences between them of over 0.2 eV (0.87 on average) were 58% off, and 86% had the right sign. So rev-vdW-DF2 missed our pass mark (0.2 eV and 25%, with differences under 50% off and 85% right in sign). RPBE met it. Trends between faces are barely tested. No measured case had a halogen, a precursor or a large ligand, or was on Mo or a silicide.", "A random 162 steps were searched again on PET-MAD alone, about three times as hard and from another seed. In rev-vdW-DF2 its top was over 0.1 eV lower (about 14% of a typical barrier) in 24, and that much higher in 11. Only 10 of the lower ones were converged saddles that lead to the products, and those were at most 0.5 eV lower.", "As a test of the program alone, VASP made r²SCAN+rVV10 single points on the same structures for 1099 steps of smaller fragments without spin. Its barriers differed from our DFT code's by a mean 0.004 eV (0.6% of their mean size), and by at most 0.03."], "outcome": "The top is a saddle that was converged on DFT's forces, with a negative curvature along its mode. DFT relaxations from its two sides gave the structures before and after it. Those could stop at 0.05 eV/Å, so either may be a shelf and no true minimum.", "top_above_the_reactants_eV": {"rev-vdW-DF2": 1.17, "r²SCAN+rVV10": 1.23, "optB88-vdW": 1.19, "RPBE": 1.19, "range": "0.06 eV, 5% of their mean size (0.06 eV without RPBE)"}, "reaction_energy_eV": {"rev-vdW-DF2": 0.03, "r²SCAN+rVV10": -0.06, "optB88-vdW": 0.08, "RPBE": 0.03, "range": "0.14 eV, of values near zero (0.14 eV without RPBE)", "signs": "differ"}, "rates": {"about": "By transition-state theory, at kT/h over the highest in free energy of the top and the two sides, with no tunnelling, diffusion or count of equivalent paths. Where two fragments meet, a constant is per site, and is to be multiplied by both coverages. The adsorbate's atoms vibrate harmonically on a rigid slab, with imaginary modes and those under 50 cm⁻¹ raised to that, which understates the entropy of what is loosely bound.", "°C": [200, 300, 400], "forward": {"rev-vdW-DF2_zero_point_change_to_the_top_eV": -0.14, "rev-vdW-DF2_prefactor_over_the_top_at_300_°C_per_s": "8.5e+12", "log10_rate_constant_per_s": {"rev-vdW-DF2": [1.9, 3.8, 5.2], "r²SCAN+rVV10": [1.3, 3.3, 4.8], "optB88-vdW": [1.7, 3.7, 5.1], "RPBE": [1.7, 3.7, 5.1], "range": [0.6, 0.5, 0.4], "range_without_RPBE": [0.6, 0.5, 0.4]}}, "backward": {"rev-vdW-DF2_zero_point_change_to_the_top_eV": -0.15, "rev-vdW-DF2_prefactor_over_the_top_at_300_°C_per_s": "5.8e+12", "log10_rate_constant_per_s": {"rev-vdW-DF2": [2.1, 4.0, 5.3], "r²SCAN+rVV10": [0.6, 2.8, 4.3], "optB88-vdW": [2.5, 4.3, 5.6], "RPBE": [1.9, 3.8, 5.2], "range": [1.9, 1.5, 1.3], "range_without_RPBE": [1.9, 1.5, 1.3]}}}, "in_rev-vdW-DF2": {"apart": {"CH2CNCH*": "C to 1 Ir (×2); C to 2 Ir", "O*": "O to 3 Ir", "CHCNCH*": "C to 2 Ir (×2); C to 1 Ir", "OH*": "O to 2 Ir"}, "along_the_path": {"before": {"eV_against_the_top_on_the_structures_mesh": -0.95, "parting_C5–H6_Å": 1.1, "forming_H6–O8_Å": 2.63, "bonded": "C to 1 Ir (×3); O to 3 Ir"}, "top": {"eV_against_the_top_on_the_structures_mesh": 0.0, "parting_C5–H6_Å": 1.36, "forming_H6–O8_Å": 1.28, "bonded": "C to 1 Ir (×3); O to 2 Ir"}, "after": {"eV_against_the_top_on_the_structures_mesh": -1.11, "parting_C5–H6_Å": 2.71, "forming_H6–O8_Å": 0.98, "bonded": "C to 1 Ir; C to 2 Ir (×2); O to 2 Ir"}}, "at_the_top": {"bonds_to_the_slab_Å": {"C1–Ir(s)": [2.01], "C4–Ir(s)": [2.02], "C5–Ir(s)": [2.1], "O8–Ir(s)": [2.04, 2.09]}, "own_bonds_Å": {"C1–H2": 1.1, "C1–N3": 1.3, "N3–C4": 1.36, "C4–C5": 1.42, "C5–H6": 1.36, "C5–H7": 1.1}, "bader_charge_e": -0.88, "bader_charges_e": {"C1": 0.5, "H2": 0.08, "N3": -1.13, "C4": 0.3, "C5": -0.26, "H6": 0.39, "H7": 0.07, "O8": -0.82}, "work_function_eV": {"clean": 5.75, "with_it": 5.61}, "d_band_centre_of_the_bonded_atoms_when_clean_eV": -2.13, "largest_move_of_a_slab_atom_Å": 0.21, "wavenumbers_cm-1": "1464i 125 153 238 274 308 421 450 477 491 539 602 639 791 799 956 1070 1118 1199 1275 1341 1381 2994 3000", "structure_Å": "C1 0.00 0.00 2.16; H2 0.64 -0.53 2.88; N3 -0.93 0.76 2.66; C4 -1.73 1.50 1.85; C5 -3.10 1.82 2.03; H6 -3.41 3.14 2.01; H7 -3.66 1.31 2.82; O8 -3.64 4.35 1.64; Ir(s) 0.35 -0.31 0.21; Ir(s) -1.01 2.06 0.05; Ir(s) -3.76 1.92 0.03; Ir(s) -5.07 4.40 0.11; Ir(s) -2.37 4.47 0.05"}}, "run_times": ["a search for a fragment's poses with the learned potential PET-MAD (103 atoms): 529 s on 16 vCPUs (Intel Xeon).", "a search for a step's saddles with the learned potential PET-MAD (104 atoms): 927 s on 16 vCPUs (AMD EPYC).", "rev-vdW-DF2 search for a saddle and its ends in our DFT code, with the learned potential PET-MAD choosing the steps, 2 runs (104 atoms): 986 to 1,003 s each on 16 vCPUs (AMD EPYC).", "rev-vdW-DF2 relaxation of a slab in our DFT code (96 atoms): 58 s on 16 vCPUs (AMD EPYC).", "rev-vdW-DF2 single point on a slab in our DFT code, with a search for lower electronic states, 3 runs (96 to 104 atoms): 30 to 490 s each on 16 vCPUs (AMD EPYC).", "r²SCAN+rVV10 single point on a slab in our DFT code, with a search for lower electronic states, 2 runs (96 to 104 atoms): 206 to 819 s each on 16 vCPUs (AMD EPYC, Intel Xeon).", "optB88-vdW single point on a slab in our DFT code, with a search for lower electronic states, 2 runs (96 to 104 atoms): 52 to 109 s each on 16 vCPUs (AMD EPYC).", "RPBE single point on a slab in our DFT code, with a search for lower electronic states, 2 runs (96 to 104 atoms): 39 to 62 s each on 16 vCPUs (AMD EPYC).", "searches for saddles and their ends with a learned potential, and not DFT (104 atoms): 12 s on one shared H100.", "rev-vdW-DF2 force constants of an adsorbate by finite differences in our DFT code, 2 runs (104 atoms): 664 to 1,160 s each on 16 vCPUs (AMD EPYC, Intel Xeon)."]}